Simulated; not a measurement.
{"formula": "BaTiOF4", "space_group": "Pbcm", "property": "refractive index and optical absorption", "method": {"name": "r²SCAN by independent particles, moved to HSE06's gap, without excitons, local fields, phonons or spin–orbit coupling", "program": "dft", "known_error": "In our tests on 54 crystals with direct gaps over 1.2 eV, it missed the refractive index measured below the gap by 3% on average, while Abbe numbers were about a quarter too high, and absorption near the edge was often only half the measured."}, "notes": ["The onsets share the error of HSE06's gap. In our tests on 35 oxides of early transition metals to which it gave over 4 eV, HSE06's gap was always wider than the measured one, mostly an edge of absorption, by 1.0 eV on average.", "Coordinates of k are in the reciprocal axes of the conventional cell.", "The remaining notes are on the crystal's structure and ground state.", "In a wide-gap oxide of Ti, V, Nb, Ta, Mo or W, the gap in r²SCAN is typically 0 to 15% below the measured edge of absorption, by our tests."], "values": {"refractive_index_at_long_wavelengths": 1.73, "electronic_permittivity": 2.99, "refractive_index_at_589_nm": 1.76, "refractive_index_at_589_nm_by_polarisation": {"along a": 1.7, "along b": 1.75, "along c": 1.82}, "birefringence_at_long_wavelengths": 0.11, "birefringence_at_589_nm": 0.127, "abbe_number": 37, "onset_of_direct_absorption_at_1_per_μm_eV": 5.19, "onset_above_band_gap_eV": 0.0, "onset_of_direct_absorption_at_10_per_μm_eV": 5.19, "direct_absorption_at_589_nm_per_μm": 0, "efficiency_of_an_ideal_solar_cell_0.5_μm_thick_by_direct_absorption_percent": 0.0}, "structure": {"cell": {"a": 5.152, "b": 13.741, "c": 5.532}, "sites": [["Ba", "4d", 0.2415, 0.0932, 0.25], ["Ti", "4d", 0.186, 0.8232, 0.25], ["O", "4c", 0.9533, 0.25, 0], ["F", "4d", 0.1023, 0.4134, 0.25], ["F", "4d", 0.4905, 0.2647, 0.25], ["F", "8e", 0.3188, 0.5816, 0.5126]], "relaxed_in": "r²SCAN", "starting_structure": "a measured one from the Crystallography Open Database"}, "ground_state": {"method": "r²SCAN", "program": "dft", "energy_above_hull_meV_per_atom": 0, "magnetic_order": "none"}, "notes_on_the_results": {"notes": ["Every transition is moved up by 1.26 eV, which makes the least direct gap 5.19 eV, as in HSE06. That is also its band gap.", "The transition across r²SCAN's least direct gap, at a point near k = (0.15, 0, 0), is allowed: its Kane energy 2|p|²/m is 1.01 eV, as a mean over polarisations (0.00 along a, 0.00 along b and 3.0 along c). That is summed over the 2 transitions within about 0.03 eV of the lowest. Another strong transition lies only 0.06 eV higher, and isn't counted.", "Some polarisation reaches 1 per μm at 5.19 eV, and at 5.84 eV all of them do, a spread of 0.65 eV. By axis, it is first reached at 5.84 eV along a, 5.74 eV along b and 5.19 eV along c.", "Up to 12 eV, the mean ε₂, smoothed, has 5 peaks, of which the lowest in energy and the most prominent are 1.4 at 5.3 eV, 3.0 at 6.3 eV, 2.9 at 7.3 eV and 2.6 at 9.5 eV."]}, "run_times": {"this_property": ["HSE06 single point with band energies (28 atoms, 18 k-points, bands at 3 k-points): 29 s on 16 vCPUs (AMD EPYC).", "r²SCAN single point with independent-particle optics, 2 runs (28 atoms, 50 k-points): 36 s (1 k-point for the optics, 89 empty bands) and 24 min (124 empty bands) on 4 vCPUs (AMD EPYC).", "Together these used 1.8 vCPU-hours."]}}